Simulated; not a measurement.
{"film": "amorphous Ga–Zn oxide (Ga:Zn = 1:5)", "defect": "an oxygen vacancy", "method": "Plane-wave PAW DFT in VASP 6.6.1, with the potentials In_d, Ga_d_GW, Zn, O and H, at 450 eV, in a periodic amorphous cell of about 72 metal atoms, made self-consistent at the one k-point (¼, ¼, ¼). Each run begins with a rough one in PBEsol, which in a charged cell gives a BRMIX warning, as it starts from neutral atoms. Every run is a single point at a structure that r²SCAN relaxed in our DFT code, in a cell that a learned potential had quenched. A defect's structure is a minimum from a search about one site. It needn't be the lowest there, nor its charge the stable one. The cell has one defect for about 100 O, and a uniform background cancels any charge. Its O are matched to the perfect film's by the least movement, which also names any vacant site, and a distance from the defect is from the nearest of that site and its H. r²SCAN and LAK are meta-GGAs, and HSE06 is a screened hybrid. A shift is a core electron's binding energy, as XPS sees it, less its element's mean in the perfect cell. An initial-state shift has no hole, and is that of the depth of r²SCAN's 1s level, for the metals too. A shift with the hole comes from the cost in total energy of taking an electron from one atom's O 1s, In 3d, Ga 2p or Zn 2p shell and out of the cell, while the valence electrons relax, without spin, and the atoms and the other core electrons are held. That cost less the 1s level's depth is set against its mean over eight O, or two atoms of that metal, drawn at random from the perfect cell, and the difference is added to the initial-state shift. A defect's cell is aligned with the perfect one on the levels of the half of the atoms that lie furthest from the defect. The atoms described are any hydroxyl's O, the nearest metal to any H on metal and, where electrons are trapped, the nearby metal or pair of metals whose spheres gain most s electrons in r²SCAN. Beside an H, those must also match the metals that hold the electrons in our DFT code. If that leaves no O or no metal, the most changed one is added, which is that within 4 Å whose 1s level the defect moves most, up or down. In, Ga and Zn count as bonded to O within 2.65, 2.35 and 2.5 Å, and to H within 2.45, 2.2 and 2.25, and H to O within 1.3.", "film's_making": "The film is modelled by 7 cubic, periodic and stoichiometric cells of 150 atoms, with no surface and no hydrogen of their own. A learned potential cooled each from a melt, at 30 K/ps from 1,900 to 700 K, at no pressure. Most compositions were cooled more slowly, but those like this one then tend to crystallise. 1 more of this film's cells was dropped for beginning to crystallise. r²SCAN relaxed the cells to zero pressure, though a cube keeps a shear stress of about 1 GPa, and aged them: it put a vacancy (neutral, and +2) or a proton at each O, or a hydride beside each metal atom, relaxed, undid that and relaxed again, and kept any form that was over 0.04 eV lower with no O–O or metal–metal bond. A wider search can still find lower ones. A sputtered or ALD film isn't made so, and its structure may differ.", "known_errors": "An initial-state shift can have the wrong sign beside a defect: in our first 450 or so defects, r²SCAN's hole added 0.4 to 1.0 eV at a hydroxyl, and took 0.3 to 1.0 eV from a metal with trapped electrons, 0.2 ± 0.1 from a hydride's metal and 0.1 ± 0.2 from an O beside a vacancy. Beside a charged defect that was alone, with no free carriers, the shifts would be roughly 0.2 eV higher for each positive charge and lower for each negative one, which can be 100% of them, and that isn't added. The few drawn atoms leave the zero of the shifts with a hole unsure by about 0.04 eV, or 8% of a shift of 0.5 eV. In five defects' cells, a cutoff of 600 eV or four k-points moved r²SCAN's shifts by at most 0.01 eV, or 2% of their mean size. Between gases, such shifts were within about 5% of those of PySCF with all electrons, though each metal had only two or three gases. No larger cell was tried, and no second code has repeated a film.", "lab_check": "Against hydroxyls' measured O 1s shifts in eight crystalline hydroxides and oxyhydroxides, r²SCAN's were 14% (0.16 eV) off on average, mostly too small, which passes our bar of 25%. LAK's and HSE06's were 12% off. In amorphous InGaZnO₄, ZnGa₂O₄ and ZnAl₂O₄, seven separations of O 1s from a metal's line, less the same in that metal's own oxide, were 92% (0.23 eV) off in r²SCAN, which misses that bar, though the sources themselves scatter by 0.1 to 0.3 eV. The shifts of metal–metal bonds in GaSe and InSe had the right sign and were 33% too small, but are too few for a test. No shift at a vacancy or a hydride was checked.", "series": "XPS shifts: oxygen vacancies in amorphous Ga–Zn oxide (Ga:Zn = 1:5)", "cell": {"name": "cell 6, site 72", "atoms_with_no_defect": "Ga12 Zn60 O78", "side_Å": 12.24, "film's_density_g/cm³": 5.27}, "charge": "+2", "metals_about_the_vacant_site_in_the_perfect_film": "GaZn3", "atoms_within_4_Å_of_the_defect_or_described_below,_by_their_numbers_in_this_cell,_xyz_in_Å": "the vacant site: 0.00 0.00 0.00; O 72: -1.29 0.86 -0.11; Zn 62: 0.09 1.60 1.19; Zn 28: 0.35 0.12 -2.42; O 132: 0.69 0.13 2.41; Zn 43: 2.50 -0.57 0.14; Ga 4: -2.55 -0.32 0.41; O 148: 1.83 -1.37 -1.48; Zn 71: -0.45 -1.33 2.66; O 138: -0.23 1.97 -2.33; Ga 8: -1.87 1.93 -1.53; O 143: -2.15 -1.48 1.75; O 118: 0.96 3.05 0.15; O 135: -0.84 -1.10 -3.22; O 129: 0.01 -3.10 1.73; O 121: 3.39 1.12 0.27; Zn 59: -1.02 -3.45 0.15; O 80: -1.28 2.73 2.11; O 122: -3.45 -0.99 -0.98; O 101: 2.95 -1.95 1.38", "atoms": [{"line": "O 1s of atom 148", "is": "the most changed O within 4 Å", "neighbours_(and_how_many_O_each_metal_has)": "Ga at 1.89 Å (4 O), Zn at 1.92 Å (3 O), Zn at 2.06 Å (4 O), Zn at 2.29 Å (4 O)", "from_the_defect_Å": 2.72, "in_the_perfect_film": "Ga at 1.85 Å (4 O), Zn at 1.95 Å (4 O), Zn at 1.98 Å (4 O), Zn at 2.29 Å (5 O)", "moved_from_there_Å": 0.18, "initial-state_shift_in_r²SCAN_eV": 0.52, "of_which_the_change_from_the_perfect_film_eV": 0.64, "shift_with_the_hole_eV": {"r²SCAN": 0.49, "LAK": 0.5, "HSE06": 0.52}}, {"line": "Zn 2p of atom 43", "is": "the most changed metal within 4 Å", "neighbours": "O at 1.90, 1.92 and 1.92 Å; nearest metal Zn at 3.12 Å", "from_the_defect_Å": 2.57, "in_the_perfect_film": "O at 1.96, 1.98, 2.03 and 2.16 Å; nearest metal Zn at 2.92 Å", "moved_from_there_Å": 0.45, "initial-state_shift_in_r²SCAN_eV": 0.83, "of_which_the_change_from_the_perfect_film_eV": 0.66, "shift_with_the_hole_eV": {"r²SCAN": 0.74, "LAK": 0.77, "HSE06": 0.8}}], "other_atoms_within_4_Å": {"columns": "the atom (and its neighbours), its distance from the defect in Å, its initial-state shift in r²SCAN, and the change in that from the perfect film, in eV", "rows": ["O 72 (Ga2Zn) 1.56 0.34 0.52", "Zn 62 (4 O) 1.99 -0.10 -0.11", "Zn 28 (4 O, was 5 O) 2.44 0.02 0.21", "O 132 (GaZn2) 2.51 0.14 0.08", "Ga 4 (4 O) 2.61 -0.16 -0.12", "Zn 71 (4 O) 3.01 -0.03 0.06", "O 138 (GaZn2) 3.06 -0.47 0.07", "Ga 8 (4 O) 3.09 0.03 0.25", "O 143 (GaZn2) 3.14 0.03 0.14", "O 118 (Zn4) 3.20 0.03 -0.01", "O 135 (Zn3, was Zn4) 3.50 -0.83 -0.56", "O 129 (Zn4) 3.55 0.31 0.11", "O 121 (GaZn3) 3.58 0.56 0.44", "Zn 59 (3 O, was 4 O) 3.60 0.41 0.31", "O 80 (GaZn2) 3.68 -0.05 0.09", "O 122 (GaZn2) 3.72 -0.45 -0.09", "O 101 (Zn4) 3.79 0.44 0.47"]}, "initial-state_shifts_in_r²SCAN_of_the_cell's_77_O": {"mean_change_from_the_perfect_film_of_the_12_within_4_Å_eV": 0.16, "greatest_eV": {"here": 0.82, "at_the_same_sites_in_the_perfect_film": 0.97}, "number_over_+0.8_eV": {"here": 1, "at_the_same_sites_in_the_perfect_film": 1}}, "rough_addition_to_the_shifts_beside_the_defect_if_it_were_alone,_with_no_background_or_free_carriers,_as_a_point_charge_in_the_film's_calculated_static_permittivity_eV": 0.49, "mean_seconds_for_one_hole_on_16_vCPUs,_with_the_last_two_starting_from_r²SCAN's_orbitals": {"the start in PBEsol": 236, "r²SCAN": 278, "LAK": 326, "HSE06": 2856}, "run_times": ["r²SCAN ground state, with core levels and field gradients, in VASP, 2 runs (149 to 150 atoms): 254 to 452 s each on 16 vCPUs (AMD EPYC).", "single points with a core hole in r²SCAN, then LAK, then HSE06, in VASP, 2 runs (149 atoms): 2,392 to 5,003 s each on 16 vCPUs (Intel Xeon).", "LAK ground state, with core levels and field gradients, in VASP (149 atoms): 382 s on 16 vCPUs (Intel Xeon).", "HSE06 ground state, with core levels and field gradients, in VASP (149 atoms): 2,787 s on 16 vCPUs (AMD EPYC)."]}